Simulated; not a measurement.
{"formula": "NaAlSi3O8", "space_group": "Pc", "property": "band gap", "method": {"name": "HSE06, without phonons or spin–orbit coupling, but for the values that name the coupling", "program": "dft"}, "notes": ["Coordinates of k are in the reciprocal axes of the conventional cell."], "structure": {"cell": {"a": 8.218, "b": 4.804, "c": 11.738, "beta": 132.42}, "sites": [["Na", "2a", 0, 0.2153, 0], ["Al", "2a", 0.1312, 0.3662, 0.3358], ["Si", "2a", 0.458, 0.0915, 0.6537], ["Si", "2a", 0.5194, 0.4187, 0.339], ["Si", "2a", 0.8316, 0.1365, 0.652], ["O", "2a", 0.2232, 0.2145, 0.5064], ["O", "2a", 0.3449, 0.4869, 0.3527], ["O", "2a", 0.4086, 0.1997, 0.1966], ["O", "2a", 0.591, 0.3012, 0.8026], ["O", "2a", 0.6187, 0.0268, 0.6232], ["O", "2a", 0.749, 0.2871, 0.4948], ["O", "2a", 0.9639, 0.3528, 0.7937], ["O", "2a", 0.9796, 0.125, 0.1842]], "relaxed_in": "r²SCAN", "starting_structure": "a calculated one from the Alexandria database"}, "values": {"band_gap_eV": 6.94, "gap_type": "direct", "valence_top_at": "Γ", "conduction_bottom_at": "Γ", "least_direct_gap_eV": 6.94, "band_gap_with_spin_orbit_eV": 6.94}, "ground_state": {"method": "r²SCAN", "program": "dft", "energy_above_hull_meV_per_atom": 0, "band_gap_eV": 5.78, "magnetic_order": "none"}, "notes_on_the_results": {"notes": ["The valence bands are as high at a point near k = (0, 0.1, 0), to within 0.01 eV.", "Spin–orbit coupling doesn't change the gap in r²SCAN on this structure, and so is taken not to change HSE06's."], "on_the_method": {"known_error": "In our tests on 19 crystals other than halides to which it gave over 6 eV, HSE06 missed the measured gap, mostly an edge of absorption, by 0.65 eV on average, and was usually too narrow."}}, "run_times": {"this_property": ["HSE06 single point with band energies (26 atoms, 18 k-points, bands at 7 k-points): 30 s on 16 vCPUs (Intel Xeon).", "r²SCAN+SOC single point with band energies (26 atoms, 32 k-points, with a search for the band edges over many further k-points): 2.2 min on 16 vCPUs (Intel Xeon).", "Together these used 43 vCPU-minutes.", "Of these, the runs added for a study of the band edges with spin–orbit coupling (methods run: r²SCAN+SOC) used 35 vCPU-minutes.", "A calculation may also rest on runs that weren't added for it."]}}